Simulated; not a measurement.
{"formula": "NiPtGeO6", "space_group": "P-31c", "property": "plasma frequency and Fermi velocity", "method": {"name": "r²SCAN+U (U = 2.4 eV on Ni)", "program": "The DFT code and BoltzTraP2 26.3.1", "known_error": "In our tests on 28 metals, its plasma frequencies missed the measured ones by 13% in the median and were mostly too high, most of all in the magnets Fe and FeSn, at 1.7 and 2.6 times the measured."}, "notes": ["BoltzTraP2 interpolated the bands from 988 irreducible k-points. The sums over the Fermi surface are at 300 K, without spin–orbit coupling. The plasma frequency is Drude's, unscreened. All electrons are taken to have one mean free path λ, which isn't calculated. Correlations that make electrons heavier are left out.", "These figures depend on the U, and this method can leave a real Mott insulator metallic.", "These are the figures of the magnetic order that is given, and can change much with that order.", "The remaining notes are on the crystal's structure and ground state.", "The magnetic orders were compared without spin–orbit coupling, which is strong on Pt, and can change which is lowest.", "r²SCAN+U can choose the wrong magnetic order, or give one to a crystal that really has none."], "caution": "The crystal's structure or ground state is in some doubt; see the notes after the results.", "values": {"plasma_frequency_eV": 1.7, "rms_fermi_velocity_1e5_m_per_s": 2.05, "resistivity_times_mean_free_path_1e-16_ohm_m2": 37.5, "lowest_plasma_frequency_eV": 1.51, "highest_plasma_frequency_eV": 2.04, "resistivity_times_mean_free_path_along_best_axis_1e-16_ohm_m2": 25.7, "resistivity_times_mean_free_path_along_worst_axis_1e-16_ohm_m2": 48.8, "spin_polarisation_of_current_percent": -100}, "structure": {"cell": {"a": 5.021, "c": 8.45}, "sites": [["Ni", "2b", 0, 0, 0], ["Pt", "2c", "1/3", "2/3", 0.25], ["Ge", "2d", "2/3", "1/3", 0.25], ["O", "12i", 0.0121, 0.353, 0.6309]], "relaxed_in": "r²SCAN+U (U = 2.4 eV on Ni)", "starting_structure": "a calculated one from the Alexandria database"}, "ground_state": {"method": "r²SCAN+U", "program": "dft", "energy_above_hull_meV_per_atom": 113, "magnetic_order": "ferromagnetic"}, "notes_on_the_results": {"notes": ["The plasma frequency is 1.51 eV in the ab plane and 2.04 along c, with a root mean square of 1.70.", "The resistivity times λ is 48.8 × 10⁻¹⁶ Ω m² in the ab plane and 25.7 along c, with a harmonic mean of 37.5.", "The mean plasma frequency is 0.01 eV for the majority spin and 1.70 eV for the minority spin, which add in squares. In these sums the two spins have 0.00 and 0.27 states per eV and atom. With one relaxation time, the current's spin polarisation is 100%, in favour of the minority spin.", "The remaining notes are on the crystal's structure and ground state.", "The Ni ions lie on a symmetry axis and, by a rough count from the net moment, may have their d level partly filled. Uniform strains that split it led to no clearly lower state, but no run started from a Jahn–Teller distortion that alternates from ion to ion. So r²SCAN+U could have missed a gap that needs such a distortion, or an order of the orbitals or charges.", "The crystal comes out as a metal with its U, which suits insulators: a U favours moments, and an order of charges or orbitals that would open a gap can be missed."]}, "run_times": {"this_property": ["r²SCAN+U single point with band energies, 9 runs (18 atoms, 600 k-points, spin-polarised): from 31 s (bands at 329 k-points) to 50 s (bands at 320 k-points) on 16 vCPUs (AMD EPYC), summing to 6.0 min.", "BoltzTraP2, band interpolation and Boltzmann transport, 4 runs (18 atoms, 10 bands): from 4 s (62 irreducible k-points) to 9 s (988 irreducible k-points) on 4 vCPUs (Intel Xeon), summing to 22 s.", "Together these used 98 vCPU-minutes."]}}